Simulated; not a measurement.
{"formula": "Tl3Cr2PaSe6", "space_group": "C2/m", "property": "plasma frequency and Fermi velocity", "method": {"name": "r²SCAN+rVV10", "program": "The DFT code and BoltzTraP2 26.3.1", "known_error": "In our tests on 28 metals, its plasma frequencies missed the measured ones by 13% in the median and were mostly too high, most of all in the magnets Fe and FeSn, at 1.7 and 2.6 times the measured."}, "notes": ["BoltzTraP2 interpolated the bands from 1581 irreducible k-points. The sums over the Fermi surface are at 300 K, without spin–orbit coupling. The plasma frequency is Drude's, unscreened. All electrons are taken to have one mean free path λ, which isn't calculated. Correlations that make electrons heavier are left out.", "In reality an actinide's 5f bands are much changed by spin–orbit coupling and by correlation, which are left out, so these figures are only a rough guide wherever those bands reach the Fermi level.", "These are the figures of the magnetic order that is given, and can change much with that order.", "The remaining notes are on the crystal's structure and ground state.", "Few compounds of Pa have been made, so a missing competing phase is likelier than usual.", "A partly filled 5f shell has several states in r²SCAN, and a calculation can end in one that is up to 0.1 eV per atom above the lowest, with another gap and another ranking of the magnetic orders.", "r²SCAN puts the filled 5f levels of protactinium too high and the empty ones too low, which can close a gap, and then makes its magnetic order unreliable.", "Without a U, r²SCAN+rVV10 can turn an insulating sulfide or selenide with moments into a metal, as r²SCAN did GaV₄S₈ in our tests, though most such metals had no gap in HSE06 either.", "r²SCAN+rVV10 can give a metal moments that are too large, or that the real one lacks, and can choose the wrong order.", "r²SCAN puts the magnetic metals Cr, Fe and Co too low in energy beside many of their compounds, so this crystal's energy above the hull may be too high."], "caution": "The crystal's structure or ground state is in some doubt; see the notes after the results.", "structure": {"cell": {"a": 6.687, "b": 11.553, "c": 8.206, "beta": 105.9}, "sites": [["Tl", "2a", 0, 0, 0], ["Tl", "4g", 0, 0.3379, 0], ["Cr", "4h", 0, 0.1666, 0.5], ["Pa", "2d", 0, 0.5, 0.5], ["Se", "4i", 0.2105, 0, 0.6888], ["Se", "8j", 0.2389, 0.3236, 0.6917]], "relaxed_in": "r²SCAN+rVV10", "starting_structure": "a calculated one from the Alexandria database"}, "values": {"plasma_frequency_eV": 1.49, "rms_fermi_velocity_1e5_m_per_s": 2.12, "resistivity_times_mean_free_path_1e-16_ohm_m2": 50.6, "lowest_plasma_frequency_eV": 1.38, "highest_plasma_frequency_eV": 1.66, "resistivity_times_mean_free_path_along_best_axis_1e-16_ohm_m2": 42.5, "resistivity_times_mean_free_path_along_worst_axis_1e-16_ohm_m2": 56.3, "spin_polarisation_of_current_percent": 100}, "ground_state": {"method": "r²SCAN+rVV10", "program": "dft", "energy_above_hull_meV_per_atom": 21, "magnetic_order": "ferromagnetic"}, "notes_on_the_results": {"notes": ["The plasma frequency is 1.66 eV at 18° from [10−1], 1.43 along b and 1.38 at 6° from [101], with a root mean square of 1.49.", "The resistivity times λ is 42.5 × 10⁻¹⁶ Ω m² at 13° from [10−1], 55.3 along b and 56.3 along [101], with a harmonic mean of 50.6.", "The mean plasma frequency is 1.49 eV for the majority spin and 0.02 eV for the minority spin, which add in squares. In these sums the two spins have 0.48 and 0.00 states per eV and atom. With one relaxation time, the current's spin polarisation is 100%, in favour of the majority spin.", "The remaining notes are on the crystal's structure and ground state.", "The ground state's moments on protactinium are the spins alone, without the orbital moments that spin–orbit coupling brings. The real moments on protactinium, and their order, may be quite different, or they may vanish."]}, "run_times": {"this_property": ["r²SCAN+rVV10 single point with band energies, 9 runs (12 atoms, 384 k-points, spin-polarised): from 60 s (bands at 72 k-points) to 3.0 min (bands at 534 k-points) on 16 vCPUs (Intel Xeon), summing to 19 min.", "BoltzTraP2, band interpolation and Boltzmann transport, 4 runs (12 atoms): from 3 s (7 bands, 72 irreducible k-points) to 10 s (8 bands, 1,581 irreducible k-points) on 4 vCPUs (Intel Xeon), summing to 19 s.", "Together these used 5.0 vCPU-hours."]}}